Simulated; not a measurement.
{"reaction": "[Co(H₂O)₆]³⁺ + C₂O₄²⁻ ⇌ [Co(C₂O₄)(H₂O)₄]⁺ + 2 H₂O", "what": "Binding of C₂O₄²⁻, to give Co(III) with 1 × oxalate, at a net charge of +1", "ligand": {"name": "oxalate", "as_a_neutral_molecule": "C₂H₂O₄", "SMILES_without_its_movable_protons,_and_with_its_donors_numbered": "[O-:1]C(=[O:2])C([O-:3])=[O:4]"}, "about": "An equilibrium in water at 25 °C and infinite dilution, of the sort that decides what wet etches, cleans and polishes dissolve and keep in solution. A complex here has one central atom, and is given in its lowest form found, with whatever number of bound waters that has. Ions and ligands are crossed to fill series, so many of these species would really precipitate, polymerise or react further, or form too slowly to be seen, and none of that is considered.", "series": ["Binding of C₂O₄²⁻, to give M(III) with 1 × oxalate, at a net charge of +1", "Binding of L, with a charge of −2, to give Co(III) with 1 × L, at a net charge of +1", "Binding of C₂O₄²⁻, to give Co(III) with n × oxalate, at a net charge of +3 − 2n"], "method": {"solvent": "There are two models of the water, both inside a continuum. The fuller one gives each solute 12 explicit outer waters, beyond any that are bound to its centre. The other has no outer waters. The continuum has no hydrogen bonds, and hydrates small or highly charged ions too weakly, so without outer waters a reaction that neutralises charge is often too favourable by many powers of ten.", "structures": "The learned potential OrbMol-v2, with a cheap continuum and corrections from DFT, searched the number of bound waters, the donors, the protons' places, the shape and the conformation. The lowest forms were then relaxed in B3LYP-D4 by PySCF, in C-PCM water with SMD's radii, with def2-SVP on H to F, def2-TZVP on heavier atoms (less the main groups' f functions), and diffuse functions on N, chalcogens and halogens. They were ranked by their free energy in ωB97M-V, the main method, less 8 kJ/mol for each bound water, which is our estimate of its gain from outer waters. The lowest was given outer waters, as were any close second and any likely form with one or two more bound waters, which may last only among outer ones. The lowest of those was then taken, by that method and the potential's vibrations, or by DFT's own where those were in doubt. It's used in every method. The model with no outer waters uses the form from which that cluster was begun, which needn't be its own lowest. Except under its clusters, a species is described below as it is with no outer waters.", "outer_waters": "The learned potential searched about 250 arrangements of the outer waters on that form, and B3LYP-D4 relaxed the whole of the likeliest cluster in which the solute keeps its protons and ligands. Its vibrations are from one-sided differences of DFT's forces, less the potential's estimate of their anharmonic error. A solute X has the chemical potential of X(H₂O)₁₂, less that of (H₂O)₁₂ at a twelfth of the liquid's concentration. One minimum so stands for the liquid's many arrangements. Bound waters may come off as it relaxes, which leaves more than 12 outer ones, and those further ones are subtracted at water's own chemical potential. The solute's conformation isn't searched again among the waters, so it may keep an inner hydrogen bond that they would really open. A free ligand, or an ion with only water's ligands, usually has the mean of two or three independent searches. Any CCSD(T) value with outer waters is ωB97M-V's, plus what CCSD(T) changes in the reaction without them, in which each proton is for this counted as H₃O⁺ less H₂O. There is none if a species has another form among the waters.", "free_energies": "All methods share the terms for nuclear motion: a rigid rotor with B3LYP-D4's unscaled harmonic vibrations, from differences of its forces, with Grimme's free-rotor entropy for modes under about 100 cm⁻¹. Small imaginary wavenumbers, which waters' nearly free turns often give, count as real. The terms include the spin's multiplicity and the symmetry number, which for a complex and its clusters is that of its donors on the nearest ideal polyhedron, halved if it's chiral and its ligand isn't. A linear complex has the whole molecule's, if that is larger. Other forms, conformers and orbital degeneracy aren't counted. Solutes are at 1 mol/L, and water is the pure liquid.", "stand_ins": "So it searched again, with a closed-shell element standing in for the centre, for the forms of [Co(C₂O₄)(H₂O)₄]⁺. DFT relaxed both results with the real element, and the second was taken if it was clearly lower or a new form.", "energies": "Final energies are single points by PySCF, in the def2-TZVPD basis with density fitting, in SMD's continuum of water at 25 °C, with SMD18's radii for Br and I and at least 2 Å for each metal. Elements past Kr have def2's scalar-relativistic core potentials, and there is no other relativity, no spin–orbit coupling and no counterpoise correction. The second continuum is C-PCM, with 1.2 times the van der Waals radii (1.32 Å for H, and at least 2.4 Å for metals) and no surface tensions. The values in a vacuum are on the same structures. There most ions with two or more negative charges don't bind their last electrons, which only the basis holds in. CCSD(T) is a composite estimate of its basis limit in a vacuum, with ωB97M-V's solvation energy added: Hartree–Fock in quadruple zeta, MP2's correlation extrapolated from triple and quadruple zeta (both by PySCF), and Psi4's DLPNO-CCSD(T) less its local MP2 in triple zeta, with its normal cut-offs, but for a tight one on pairs and looser ones on triples. The bases are jun-cc-pV(n+d)Z for H, B to F and Al to Cl, cc-pwCVnZ for the d block, and aug-cc-pwCVnZ less its highest diffuse shell for the heavier p block, with core potentials from Cu on. The d block's outer cores and the heavier p block's d shells are correlated, and other cores are frozen. On 14 small reactions of ours, the local approximation was 0.014 eV (0.6% of their mean size) from canonical CCSD(T) on average, and at most 0.04 eV (3%), and bound every complex a little too weakly.", "water": "With outer waters, a water molecule's chemical potential is the step from (H₂O)₁₂ to (H₂O)₁₃, by the means of about 16 searches of each. Without them, it's that of one molecule in the continuum, at 55.34 mol/L.", "properties": "Charges, spins and Wiberg's bond orders are of ωB97M-V's orbitals in SMD, in intrinsic atomic orbitals that are built on the free atoms' Hartree–Fock orbitals. The frontier levels are that calculation's too, where the lowest empty one is often a diffuse state, and the dipole is about the centre of mass.", "tests": "Of 464 species that were searched again with twice the starts, 13 came out over 14 kJ/mol lower with outer waters, which is 2.5 powers of ten in a constant, and 13 as much higher. The largest fall was 25 kJ/mol. Of 925 searches of outer waters on ions that had several, 1 ended over 25 kJ/mol above their middle one, or the lower of two. Such a stray is left out, but wouldn't be noticed in a complex with a ligand, which nearly always has only one. In 189 reactions with no outer waters, ωB97M-V/def2-QZVPPD was 2.9 kJ/mol from the main method on average (4.2% of their free energies' mean size). In 189 reactions with no outer waters, ωB97M-V by Psi4 was 0.9 kJ/mol from the main method on average (1.3% of their free energies' mean size).", "runs": "The runs below include those on rival forms, whose warnings needn't apply to the forms that are used."}, "doubts": ["Some of these results are doubtful; see the notes after them."], "results": [{"model": "with 12 outer waters", "equation": "[Co(H₂O)₆]³⁺ + C₂O₄²⁻ ⇌ [Co(C₂O₄)(H₂O)₄]⁺ + 2 H₂O", "known_error": "Against 553 binding constants that were measured, or follow from measured constants, ωB97M-V's values with 12 outer waters were 2.5 powers of ten off on average (50% of their mean size), with a mean error of +1.8. The other methods' average misses were: PBE0-D3(BJ) 3.3, r²SCAN-D4 2.9, CCSD(T) 2.5 (on 131). Between like-charged cases that differ only in the ion or the ligand, the 2741 changes were off by 67% of their measured mean size, and 92% of the 1754 of a power of ten or more had the right sign. Within one oxidation state, the 2708 changes were off by 67% of their measured mean size, and 92% of the 1736 of a power of ten or more had the right sign. The check of ωB97M-V, whose marks were 2 powers of ten, 50% and 85%, was missed. For the 172 with a ligand that we class, like this one, as binding by two donors, the mean error was +2.3, with a standard deviation of 1.8. For the 22 with this case's charges, the mean error was +1.6, with a standard deviation of 1.7. For the 2 with this ion, the mean error was +4.0. For the 9 with this ligand, the mean error was +1.9, with a standard deviation of 1.5.", "scatter": "Independent searches of one solute's outer waters scatter by about 6 kJ/mol, which here is a standard deviation of about 1.3 in the value.", "log₁₀ K of binding": {"ωB97M-V": 14.0, "PBE0-D3(BJ)": 14.6, "r²SCAN-D4": 15.6, "CCSD(T)": 20.4}, "agreement": "The 4 methods agree in sign, and span 6.4, or 46% of ωB97M-V's value. They share the structures and the model of the water, whose errors aren't in that spread."}, {"model": "with no outer waters", "equation": "[Co(H₂O)₆]³⁺ + C₂O₄²⁻ ⇌ [Co(C₂O₄)(H₂O)₄]⁺ + 2 H₂O", "known_error": "Against 553 binding constants that were measured, or follow from measured constants, ωB97M-V's values with no outer waters were 9.3 powers of ten off on average (185% of their mean size), with a mean error of +9.3. The other methods' average misses were: PBE0-D3(BJ) 10.0, r²SCAN-D4 10.1, LC-ωPBE-D3(BJ) 10.4, CCSD(T) 9.1 (on 188). Between like-charged cases that differ only in the ion or the ligand, the 2741 changes were off by 121% of their measured mean size, and 93% of the 1754 of a power of ten or more had the right sign. Within one oxidation state, the 2708 changes were off by 120% of their measured mean size, and 93% of the 1736 of a power of ten or more had the right sign. The check of ωB97M-V, whose marks were 2 powers of ten, 50% and 85%, was missed. For the 172 with a ligand that we class, like this one, as binding by two donors, the mean error was +9.8, with a standard deviation of 4.6. For the 22 with this case's charges, the mean error was +14.4, with a standard deviation of 6.3. For the 2 with this ion, the mean error was +27.5. For the 9 with this ligand, the mean error was +8.8, with a standard deviation of 1.9.", "log₁₀ K of binding": {"ωB97M-V": 29.9, "PBE0-D3(BJ)": 30.6, "r²SCAN-D4": 32.3, "LC-ωPBE-D3(BJ)": 30.7, "CCSD(T)": 36.3}, "agreement": "The 5 methods agree in sign, and span 6.4, or 21% of ωB97M-V's value. They share the structures and the model of the water, whose errors aren't in that spread.", "in_another_continuum": {"ωB97M-V in C-PCM": 45.6}}], "free_energy's_parts_kJ_per_mol": {"ωB97M-V energy in a vacuum": -2551.2, "ωB97M-V SMD solvation": 2405.3, "B3LYP-D4 nuclear motion, with spin and symmetry": -25.0, "total with no outer waters": -170.9, "ωB97M-V change to the model with outer waters": 90.9, "total with 12 outer waters": -80.0}, "species": [{"species": "[Co(H₂O)₆]³⁺", "spin": "singlet", "spins_tried": ["singlet", "quintet"], "coordination_number": 6, "shape": "octahedral", "bonds_to_the_centre": [{"donor": "H₂O", "B3LYP-D4_lengths_Å": [1.91, 1.91, 1.911, 1.911, 1.911, 1.911], "ωB97M-V_bond_orders": [0.37, 0.37, 0.37, 0.37, 0.37, 0.36]}], "ωB97M-V_charges_e": {"Co": 1.54, "H₂O, on average": 0.24}, "most_positive_proton": {"on": "O", "ωB97M-V_charge_e": 0.46, "B3LYP-D4_bond_length_Å": 0.976}, "ωB97M-V_levels_eV": {"highest filled": -13.419, "lowest empty": -1.628}, "ωB97M-V_dipole_D": 0.04, "ωB97M-V_SMD_solvation_energy_kJ_per_mol": -2060.3, "CCSD_T1_diagnostic": 0.0243, "B3LYP-D4_zero_point_energy_kJ_per_mol": 414.8, "B3LYP-D4_symmetric_stretch_of_the_bonds_to_the_centre_cm⁻¹": 479, "symmetry_number": 24, "searched": {"relaxations by the learned potential": 660, "constitutions ranked by DFT": 13, "forms that DFT began to relax": 17}, "other_forms": [{"form": "[Co(H₂O)₆]³⁺", "spin": "quintet", "shape": "octahedral", "donors": {"H₂O": 6}, "free_energy_above_it_with_no_outer_waters_kJ_per_mol": {"ωB97M-V": 48.0, "PBE0-D3(BJ)": 7.3, "r²SCAN-D4": 40.2, "LC-ωPBE-D3(BJ)": 44.9}}], "its_clusters_with_outer_waters": [{"hydrogen_bonds_given_to_the_outer_waters": 12, "hydrogen_bonds_taken_from_them": 1, "ωB97M-V_charge_on_them_e": 1.0, "B3LYP-D4_bonds_to_the_centre_Å": {"H₂O": [1.903, 1.908, 1.917, 1.922, 1.932, 1.935]}, "ωB97M-V_chemical_potential_less_that_with_no_outer_waters_kJ_per_mol": -106.9}, {"hydrogen_bonds_given_to_the_outer_waters": 12, "hydrogen_bonds_taken_from_them": 2, "ωB97M-V_charge_on_them_e": 1.0, "B3LYP-D4_bonds_to_the_centre_Å": {"H₂O": [1.906, 1.911, 1.916, 1.928, 1.935, 1.939]}, "ωB97M-V_chemical_potential_less_that_with_no_outer_waters_kJ_per_mol": -105.2}, {"hydrogen_bonds_given_to_the_outer_waters": 12, "hydrogen_bonds_taken_from_them": 0, "ωB97M-V_charge_on_them_e": 1.06, "B3LYP-D4_bonds_to_the_centre_Å": {"H₂O": [1.906, 1.91, 1.916, 1.918, 1.925, 1.927]}, "ωB97M-V_chemical_potential_less_that_with_no_outer_waters_kJ_per_mol": -120.7}]}, {"species": "C₂O₄²⁻", "spin": "singlet", "ωB97M-V_most_negative_donor's_charge_e": -0.78, "ωB97M-V_levels_eV": {"highest filled": -8.676, "lowest empty": 1.176}, "ωB97M-V_dipole_D": 0.0, "ωB97M-V_SMD_solvation_energy_kJ_per_mol": -932.7, "CCSD_T1_diagnostic": 0.0196, "B3LYP-D4_zero_point_energy_kJ_per_mol": 61.3, "symmetry_number": 4, "searched": {"relaxations by the learned potential": 176, "constitutions ranked by DFT": 1, "forms that DFT began to relax": 2}, "its_clusters_with_outer_waters": [{"hydrogen_bonds_given_to_the_outer_waters": 0, "hydrogen_bonds_taken_from_them": 8, "ωB97M-V_charge_on_them_e": -0.58, "ωB97M-V_chemical_potential_less_that_with_no_outer_waters_kJ_per_mol": -24.8}, {"hydrogen_bonds_given_to_the_outer_waters": 0, "hydrogen_bonds_taken_from_them": 8, "ωB97M-V_charge_on_them_e": -0.53, "ωB97M-V_chemical_potential_less_that_with_no_outer_waters_kJ_per_mol": -19.6}, {"hydrogen_bonds_given_to_the_outer_waters": 0, "hydrogen_bonds_taken_from_them": 8, "ωB97M-V_charge_on_them_e": -0.59, "ωB97M-V_chemical_potential_less_that_with_no_outer_waters_kJ_per_mol": -25.5}]}, {"species": "[Co(C₂O₄)(H₂O)₄]⁺", "spin": "singlet", "spins_tried": ["singlet", "quintet"], "coordination_number": 6, "shape": "octahedral", "opposite_each_other": ["H₂O and H₂O", "H₂O and carboxyl O of C₂O₄", "H₂O and carboxyl O of C₂O₄"], "bonds_to_the_centre": [{"donor": "carboxyl O of C₂O₄", "B3LYP-D4_lengths_Å": [1.867, 1.867], "ωB97M-V_bond_orders": [0.47, 0.47]}, {"donor": "H₂O", "B3LYP-D4_lengths_Å": [1.927, 1.928, 1.947, 1.947], "ωB97M-V_bond_orders": [0.34, 0.34, 0.29, 0.29]}], "ωB97M-V_charges_e": {"Co": 1.48, "C₂O₄": -1.31, "H₂O, on average": 0.21}, "most_positive_proton": {"on": "O", "ωB97M-V_charge_e": 0.453, "B3LYP-D4_bond_length_Å": 0.975}, "ωB97M-V_levels_eV": {"highest filled": -10.36, "lowest empty": -0.834}, "ωB97M-V_dipole_D": 26.22, "ωB97M-V_SMD_solvation_energy_kJ_per_mol": -526.1, "CCSD_T1_diagnostic": 0.0317, "B3LYP-D4_zero_point_energy_kJ_per_mol": 345.6, "symmetry_number": 2, "searched": {"relaxations by the learned potential": 1100, "constitutions ranked by DFT": 62, "forms that DFT began to relax": 30}, "other_forms": [{"form": "[Co(C₂HO₄)(OH)(H₂O)₃]⁺", "spin": "quintet", "shape": "octahedral", "donors": {"carboxyl O of C₂HO₄": 2, "H₂O": 3, "OH": 1}, "the_ligands'_movable_protons_are_on": {"carboxyl O": 1}, "free_energy_above_it_with_no_outer_waters_kJ_per_mol": {"ωB97M-V": 51.3, "PBE0-D3(BJ)": 15.6, "r²SCAN-D4": 46.0, "LC-ωPBE-D3(BJ)": 47.8}}], "B3LYP-D4_harmonic_wavenumbers_cm⁻¹": "42 74 83 99 150 160 190 194 204 216 226 239 262 307 342 346 385 431 464 473 476 492 586 604 606 635 652 677 781 798 805 816 838 844 912 1275 1387 1581 1584 1593 1594 1723 1750 3696 3700 3703 3707 3768 3770 3772 3774", "B3LYP-D4_atoms_Å": "Co 0.000 0.000 0.000; O 0.506 0.147 -1.792; C -0.164 1.050 -2.441; O 0.000 1.327 -3.618; C -1.228 1.768 -1.566; O -1.251 1.344 -0.339; O -1.954 2.639 -2.016; O 1.281 1.361 0.472; O -0.604 -0.192 1.841; O -1.292 -1.337 -0.505; O 1.376 -1.334 0.345; H 0.108 -0.090 2.500; H -1.494 -1.952 0.224; H 0.885 2.085 0.991; H 1.813 -1.632 -0.473; H -1.281 0.468 2.076; H 2.008 1.006 1.016; H -0.986 -1.888 -1.249; H 1.045 -2.141 0.779", "its_clusters_with_outer_waters": [{"hydrogen_bonds_given_to_the_outer_waters": 8, "hydrogen_bonds_taken_from_them": 3, "ωB97M-V_charge_on_them_e": 0.59, "B3LYP-D4_bonds_to_the_centre_Å": {"carboxyl O of C₂O₄": [1.876, 1.906], "H₂O": [1.92, 1.931, 1.933, 1.937]}, "ωB97M-V_chemical_potential_less_that_with_no_outer_waters_kJ_per_mol": -61.4}], "the_first_cluster's_B3LYP-D4_atoms_Å": "Co 0.000 0.000 0.000; O 0.472 0.040 -1.815; C -0.283 0.786 -2.539; O -0.174 0.908 -3.758; C -1.363 1.550 -1.729; O -1.313 1.303 -0.457; O -2.153 2.312 -2.268; O 1.273 1.403 0.311; O -0.552 -0.063 1.856; O -1.267 -1.382 -0.468; O 1.376 -1.298 0.386; H 0.168 -0.445 2.428; H -1.656 -1.817 0.334; H 1.514 1.530 1.279; H 1.861 -1.528 -0.453; H -0.749 0.834 2.276; H 2.125 1.179 -0.168; H -0.791 -2.111 -0.967; H 1.017 -2.161 0.737; O -2.072 3.564 1.032; H -3.036 3.653 1.077; H -1.914 2.779 0.465; O -2.035 -2.458 1.894; H -2.928 -2.703 2.179; H -1.827 -1.604 2.319; O 1.437 -0.929 3.462; H 2.008 -1.593 3.044; H 1.208 -1.294 4.331; O -0.903 2.229 3.084; H -1.377 2.823 2.450; H -1.465 2.159 3.892; O 4.708 -3.671 -2.149; H 5.435 -3.493 -1.532; H 4.432 -4.579 -1.943; O 1.982 -0.879 -4.383; H 1.223 -0.269 -4.255; H 1.664 -1.548 -5.008; O 1.826 1.823 2.872; H 0.909 2.110 3.088; H 1.867 0.907 3.213; O 3.469 0.740 -1.058; H 4.273 0.699 -0.518; H 3.312 -0.184 -1.355; O 2.649 -1.872 -1.900; H 3.389 -2.517 -1.999; H 2.409 -1.549 -2.804; O 0.111 -3.377 -1.615; H 0.970 -2.962 -1.833; H 0.265 -3.778 -0.736; O 0.368 -3.643 1.209; H 0.833 -4.161 1.883; H -0.505 -3.407 1.594; O -2.463 2.022 5.341; H -3.046 1.247 5.320; H -1.937 1.908 6.149"}], "notes_on_the_results": {"doubts": ["[Co(C₂O₄)(H₂O)₄]⁺: CCSD's T1 diagnostic is large, at 0.032, so CCSD(T) is less sure than usual."]}, "run_times": ["a search by a learned potential (OrbMol-v2, with a cheap continuum), with single points by B3LYP-D4 in C-PCM water in PySCF, 5 runs (3 to 22 atoms): 18 to 264 s each on 8 vCPUs (AMD EPYC, Intel Xeon).", "relaxation of the likeliest forms by B3LYP-D4 in C-PCM water, in PySCF, 6 runs (19 to 22 atoms): 275 to 1,758 s each on 8 vCPUs (AMD EPYC, Intel Xeon).", "a search by a learned potential (OrbMol-v2, with a cheap continuum), with single points and forces by B3LYP-D4 in C-PCM water in PySCF, 2 runs (19 to 22 atoms): 164 to 207 s each on 8 vCPUs (AMD EPYC, Intel Xeon).", "relaxation of the likeliest forms by B3LYP-D4 in C-PCM water, in PySCF, 2 runs (3 to 6 atoms): 17 to 27 s each on 4 vCPUs (AMD EPYC).", "vibrations by B3LYP-D4 in C-PCM water, in PySCF, 2 runs (3 to 6 atoms): 5 to 36 s each on 4 vCPUs (AMD EPYC).", "def2-TZVPD single points in PySCF, in four functionals in SMD water, and in ωB97M-V also in C-PCM and a vacuum, 22 runs (3 to 22 atoms): 11 to 4,554 s each on 4 vCPUs (AMD EPYC, Intel Xeon).", "vibrations by B3LYP-D4 in C-PCM water, in PySCF, 5 runs (19 atoms): 277 to 779 s each on 16 vCPUs (AMD EPYC, Intel Xeon).", "a search of outer waters by a learned potential (OrbMol-v2, with a cheap continuum), 7 runs (42 to 55 atoms): 415 to 1,279 s each on 32 vCPUs (AMD EPYC, Intel Xeon).", "relaxation with outer waters by B3LYP-D4 in C-PCM water, in PySCF, 7 runs (42 to 55 atoms): 591 to 2,362 s each on 16 vCPUs (AMD EPYC, Intel Xeon).", "vibrations with outer waters by B3LYP-D4 in C-PCM water, in PySCF, 12 runs (42 to 55 atoms): 1,340 to 2,564 s each on 32 vCPUs (AMD EPYC, Intel Xeon).", "def2-TZVPD single points in PySCF, in three functionals in SMD water, 6 runs (42 to 55 atoms): 539 to 1,646 s each on 16 vCPUs (AMD EPYC).", "a search by a learned potential (OrbMol-v2, with a cheap continuum), with single points by B3LYP-D4 in C-PCM water in PySCF, 2 runs (22 atoms): 325 to 623 s each on 16 vCPUs (AMD EPYC).", "a search by a learned potential (OrbMol-v2, with a cheap continuum), with single points and forces by B3LYP-D4 in C-PCM water in PySCF, 2 runs (22 atoms): 373 to 1,032 s each on 16 vCPUs (AMD EPYC).", "a search by a learned potential (OrbMol-v2, with a cheap continuum and a closed-shell stand-in for the centre), with single points and forces by B3LYP-D4 in C-PCM water in PySCF (22 atoms): 1,361 s on 16 vCPUs (Intel Xeon).", "relaxation of the likeliest forms by B3LYP-D4 in C-PCM water, in PySCF, 2 runs (22 atoms): 1,820 to 5,280 s each on 16 vCPUs (AMD EPYC).", "def2-TZVPD single points in PySCF, in three functionals in SMD water (55 atoms): 1,419 s on 32 vCPUs (Intel Xeon)."]}